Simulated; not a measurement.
{"formula": "CsC3N3Se3", "space_group": "C2/c", "property": "refractive index and optical absorption", "method": {"name": "r²SCAN+rVV10 by independent particles, moved to HSE06's gap, without excitons, local fields, phonons or spin–orbit coupling", "program": "dft", "known_error": "In our tests on 54 crystals with direct gaps over 1.2 eV, it missed the refractive index measured below the gap by 3% on average, while Abbe numbers were about a quarter too high, and absorption near the edge was often only half the measured."}, "notes": ["Local fields would lower the index and the absorption most for light polarised perpendicular to its layers. In our tests on four layered semiconductors, that index less the one within the layers was 0.2 to 0.6 too high, so a large birefringence may be half the real one, and a small one many times too small or of the wrong sign.", "The onsets share the error of HSE06's gap. In our tests on 150 semiconductors to which it gave 1 to 4 eV, HSE06 missed the measured gap by 0.3 eV on average, and was up to about 1 eV too narrow in ionic ones.", "Coordinates of k are in the reciprocal axes of the conventional cell.", "The remaining notes are on the crystal's structure and ground state.", "The gap in r²SCAN+rVV10 is typically 20 to 30% too narrow, by our tests."], "values": {"refractive_index_at_long_wavelengths": 2.23, "electronic_permittivity": 4.96, "refractive_index_at_589_nm": 2.65, "refractive_index_at_589_nm_by_polarisation": {"at 30° from c": 1.8, "along b": 2.17, "at 33° from a": 3.63}, "birefringence_at_long_wavelengths": 0.969, "birefringence_at_589_nm": 1.824, "abbe_number": null, "onset_of_direct_absorption_at_1_per_μm_eV": 2.39, "onset_above_band_gap_eV": 0.05, "onset_of_direct_absorption_at_10_per_μm_eV": 2.55, "direct_absorption_at_589_nm_per_μm": 0, "efficiency_of_an_ideal_solar_cell_0.5_μm_thick_by_direct_absorption_percent": 14.5}, "structure": {"cell": {"a": 7.797, "b": 22.32, "c": 5.199, "beta": 93.12}, "sites": [["Cs", "4e", 0, 0.2219, 0.25], ["C", "4e", 0, 0.639, 0.25], ["C", "8f", 0.2156, 0.1235, 0.8192], ["N", "4e", 0, 0.6911, 0.25], ["N", "8f", 0.2314, 0.1684, 0.7084], ["Se", "4e", 0, 0.5574, 0.25], ["Se", "8f", 0.1846, 0.0574, 0.0126]], "relaxed_in": "r²SCAN+rVV10", "starting_structure": "a calculated one from the Materials Project"}, "ground_state": {"method": "r²SCAN+rVV10", "program": "dft", "energy_above_hull_meV_per_atom": 400, "magnetic_order": "none"}, "notes_on_the_results": {"notes": ["Every transition is moved up by 0.62 eV, which makes the least direct gap 2.35 eV, as in HSE06. That is also its band gap, to within 0.02 eV.", "The transition across r²SCAN+rVV10's least direct gap, at a point near k = (0.12, 0.1, 0.45), is forbidden or nearly so: its Kane energy 2|p|²/m is under 0.01 eV. The first transition at that point whose mean Kane energy is 1 eV or more lies 0.14 eV higher.", "Some polarisation reaches 1 per μm at 2.37 eV, and at 2.83 eV all of them do, a spread of 0.46 eV. The first polarisation lies at 27° from a and the last at 31° from c, 83° apart.", "Up to 9 eV, the mean ε₂, smoothed by 0.1 eV, has peaks of 9.4 at 2.8 eV, 6.3 at 6.4 eV and 3.8 at 7.6 eV.", "The mean index rises by 1.3483 from 656 to 486 nm, for an Abbe number of 1.2, which doesn't count, since the crystal absorbs at or near those wavelengths.", "Sunlight (AM1.5G) offers 8.4 mA/cm² above the band gap of 2.34 eV, of which a film 500 nm thick on a mirror, with no reflection at its front, absorbs 7.7. With only the radiative loss of a perfect absorber with that gap, a film's efficiency would be 14.5%."]}, "run_times": {"this_property": ["HSE06 single point with band energies (20 atoms, 18 k-points, bands at 8 k-points): 32 s on 16 vCPUs (AMD EPYC).", "r²SCAN+rVV10 single point with independent-particle optics (20 atoms, 36 k-points, 169 bands, k·p interpolation between the k-points): 1.7 min on 4 vCPUs (AMD EPYC).", "r²SCAN+rVV10 single point with independent-particle optics (20 atoms, 36 k-points, 1 k-point for the optics, 34 empty bands): 21 s on 16 vCPUs (AMD EPYC).", "Together these used 21 vCPU-minutes."]}}